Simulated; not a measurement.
{"formula": "Cu3(P2O7)2", "space_group": "P-1", "property": "altermagnetism and spin splitting", "method": {"name": "r²SCAN", "program": "dft", "known_error": "Its classing of a given order agreed with a second analysis for all 137 antiferromagnets in our tests, so it is as sure as the calculated order and structure."}, "notes": ["In the calculated order, spins are opposed in all of the Cu2–Cu2 pairs at 3.07 Å and in none of the Cu1–Cu2 pairs at 3.17 Å. An element's sites are numbered as they come in the structure. The real crystal's pattern can be another.", "The remaining notes are on the crystal's structure and ground state.", "r²SCAN can choose the wrong magnetic order, or give one to a crystal that really has none."], "caution": "The crystal's structure or ground state is in some doubt; see the notes after the results.", "values": {"is_altermagnet": false, "largest_spin_moment_within_a_sphere_μB": 1.02}, "structure": {"cell": {"a": 4.674, "b": 7.245, "c": 7.913, "alpha": 65.19, "beta": 83.33, "gamma": 69.55}, "sites": [["Cu", "1a", 0, 0, 0], ["Cu", "2i", -0.0069, 0.1781, 0.5593], ["P", "2i", 0.3683, 0.1439, 0.2001], ["P", "2i", 0.3821, 0.4558, 0.3252], ["O", "2i", 0.2284, 0.7015, 0.2564], ["O", "2i", 0.2256, 0.0343, 0.3873], ["O", "2i", 0.2243, 0.1571, 0.0347], ["O", "2i", 0.3025, 0.3882, 0.1716], ["O", "2i", 0.2732, 0.611, 0.6584], ["O", "2i", 0.2614, 0.3341, 0.5087], ["O", "2i", 0.2812, 0.9606, 0.7873]], "relaxed_in": "r²SCAN", "starting_structure": "a calculated one from the Materials Project"}, "ground_state": {"method": "r²SCAN", "program": "dft", "energy_above_hull_meV_per_atom": 51, "magnetic_order": "antiferromagnetic"}, "notes_on_the_results": {"notes": ["It isn't an altermagnet, since a translation takes one spin's atoms to the other's, which makes the two spins' bands the same at every k-point. None of the orders that were searched is one.", "The remaining notes are on the crystal's structure and ground state.", "The crystal's relaxation moved far from the starting structure.", "Without a U, the gap in r²SCAN of a compound with moments on an open d shell can be several times too narrow."]}}